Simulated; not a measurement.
{"formula": "Cs2Ca3(SO4)4", "space_group": "P2_1/c", "property": "spin–orbit splittings at the band edges", "method": {"name": "r²SCAN with spin–orbit coupling", "program": "dft", "known_error": "In our tests on 11 semiconductors with no atom heavier than tellurium, r²SCAN's split-off energies were typically 5% under the measured ones (in Carrier and Wei, arXiv:cond-mat/0403409), while its gaps are usually too narrow, and its spin splittings have had only one test against measurement (Sakano et al., arXiv:1205.3005)."}, "notes": ["The bands, and so the gap, were made self-consistent with spin–orbit coupling, with no atom moved.", "The crystal has an inversion, which with time reversal keeps every level twofold, so no band's spins are split.", "Coordinates of k are in the reciprocal axes of the conventional cell.", "The remaining notes are on the crystal's structure and ground state.", "The gap in r²SCAN is typically 20 to 30% too narrow, by our tests."], "structure": {"cell": {"a": 9.939, "b": 9.372, "c": 9.903, "beta": 118.91}, "sites": [["Cs", "4e", 0.3377, 0.1671, 0.4394], ["Ca", "2a", 0, 0, 0], ["Ca", "4e", 0.2444, 0.6283, 0.2422], ["S", "4e", 0.0253, 0.6633, 0.8295], ["S", "4e", 0.393, 0.5603, 0.6467], ["O", "4e", 0.0086, 0.683, 0.3533], ["O", "4e", 0.0771, 0.6574, 0.7108], ["O", "4e", 0.124, 0.0906, 0.7301], ["O", "4e", 0.1408, 0.5968, 0.9736], ["O", "4e", 0.2661, 0.0447, 0.1006], ["O", "4e", 0.3783, 0.6725, 0.7436], ["O", "4e", 0.3867, 0.6253, 0.5079], ["O", "4e", 0.4579, 0.5116, 0.2592]], "relaxed_in": "r²SCAN", "starting_structure": "a measured one from the Crystallography Open Database"}, "values": {"r²SCAN_gap_without_the_coupling_eV": 6.11, "r²SCAN_gap_with_the_coupling_eV": 6.11, "valence_top_at": "near k = (0.21, 0, −0.38)", "conduction_bottom_at": "Γ", "valence_spin_splitting_meV": 0, "valence_spin_splitting_coefficient_α_eV_Å": 0, "conduction_spin_splitting_meV": 0, "conduction_spin_splitting_coefficient_α_eV_Å": 0}, "ground_state": {"method": "r²SCAN", "program": "dft", "energy_above_hull_meV_per_atom": 12, "magnetic_order": "none"}, "notes_on_the_results": {"notes": ["Without the coupling, neither edge is a threefold level that lies clear of the other bands, so no split-off energy is given."]}, "run_times": {"this_property": ["r²SCAN+SOC single point with band energies (50 atoms, 16 k-points, with a search for the band edges over many further k-points): 95 s on 16 vCPUs (Intel Xeon)."]}}